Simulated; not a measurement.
{"formula": "NaEuCoH6", "space_group": "F-43m", "property": "magnetic ordering temperature, exchange couplings and magnons", "method": {"name": "r²SCAN+U (U = 5.4 eV on Eu) linear response, with a classical Monte Carlo", "program": "The DFT code and UppASD 6.0.2"}, "notes": ["The spins are turned slightly, with all the electrons free to relax, and the energy is mapped on E = −Σ J e·e over pairs of unit vectors, so a positive J favours parallel spins.", "The magnons are from linear spin-wave theory without anisotropy.", "The Curie–Weiss temperature is much rougher than an ordering temperature, and can have the wrong sign where couplings compete.", "A coupling's neighbours are the number of such pairs that an atom of its first site has, on average.", "The remaining notes are on the crystal's structure and ground state.", "r²SCAN can make the volume of a compound of divalent Eu 5% too small.", "r²SCAN can choose the wrong magnetic order in a metal."], "caution": "The crystal's structure or ground state is in some doubt; see the notes after the results.", "structure": {"cell": {"a": 7.095}, "sites": [["Na", "4a", 0, 0, 0], ["Eu", "4b", 0.5, 0.5, 0.5], ["Co", "4c", 0.25, 0.25, 0.25], ["H", "24g", 0.032, 0.25, 0.25]], "relaxed_in": "r²SCAN", "starting_structure": "a calculated one, made by putting other elements into a structure from the Materials Project or the Crystallography Open Database and relaxing it with the learned potential PET-OMat"}, "values": {"curie_temperature_K": 2.4, "mean_field_temperature_K": 3.1, "curie_weiss_temperature_K": 3.1, "model_keeps_the_order": true, "magnon_bandwidth_meV": 0.31, "spin_wave_stiffness_meV_Å2": 0.93, "exchange_stiffness_pJ_per_m": 0.03, "mean_spins_with_what_they_induce_μB": {"Eu": 7.0}, "chief_couplings": [{"pair": "Eu–Eu", "distance_Å": 5.02, "neighbours": 12, "J_meV": 0.07}]}, "ground_state": {"method": "r²SCAN", "program": "dft", "energy_above_hull_meV_per_atom": 0, "magnetic_order": "ferromagnetic"}, "notes_on_the_results": {"notes": ["Europium's couplings are weak, so they can be sensitive to the PAW data, to the U, and to the orbitals on which that acts, which here are orthogonalised pseudo-atomic ones.", "In this calculation it is an insulator.", "All of one atom's couplings add up to: Eu +0.79 meV. The model fades them out between 7 and 14 Å, and each sum is of the faded ones, though the chief couplings are given whole.", "In the model this order is stable against every small turn, so no spiral, canting or other order lies lower.", "The response is on a k-mesh of 216 points, with a smearing of 0.05 eV.", "The remaining notes are on the crystal's structure and ground state.", "r²SCAN puts europium's filled 4f states too high, which often closes a gap, and then makes its magnetic order unreliable. In that functional the crystal's electrons nearly fill whole bands, so the real one may well be a semiconductor."]}, "run_times": {"this_property": ["r²SCAN+U single point (9 atoms, 6×6×6 k-mesh, spin-polarised, light settings): 8 s on 4 vCPUs (Intel Xeon).", "r²SCAN+U single point with exchange couplings (9 atoms, 6×6×6 k-mesh, spin-polarised): 4.9 min on 4 vCPUs (Intel Xeon).", "UppASD, classical Heisenberg Monte Carlo temperature scan with the model's ground state and spin waves (1 spin and 67 couplings per cell, supercells of some thousands of spins): 84 s on 2 vCPUs (Intel Xeon).", "Together these used 23 vCPU-minutes."]}}